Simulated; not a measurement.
{"series": "an adatom's exchange into the top layer, as the crystal changes (dopant: C; face: (001)-2×1; cover: none)", "what_changes": "the crystal", "about": "These values are gathered from the members' own records, and the series may have further members that aren't given here. A pair of members is compared in the methods that have both. The methods disagree on it if two put it in opposite orders, each by more than any stated margin, and it's otherwise too close to tell if one is within that margin. Signs are counted likewise. A percentage is null where the mean size is within the margin. Agreement between methods doesn't show that they're right.", "quantities": [{"quantity": "the barrier from the lowest earlier minimum on the surface to the saddle, in eV", "methods_and_checks": ["Plane-wave PAW DFT on slabs in the DFT code, with no zero-point terms. A learned potential proposed the structures, r²SCAN+rVV10 converged them, and any other method is a single point on those. This sort of step hasn't been checked against measurements. Where 17 of our saddles' energies from the gas were set against experiments, mostly for small molecules on silicon and metals, r²SCAN+rVV10 was off by 0.38 eV on average (70% of their mean size), and too low in 16. On the same structures the error was 0.30 eV (55%) in rev-vdW-DF2, 0.28 eV (51%) in RPBE. RPBE has no dispersion term, so can put a state that dispersion binds, as it does a large adsorbed molecule, far too high. The methods' agreement is therefore also counted without it."], "members": [{"member": "Ge", "note": "The program warned of one of its states in HSE06-D3(BJ).", "r²SCAN+rVV10": 0.23, "HSE06-D3(BJ)": 0.29, "rev-vdW-DF2": 0.16, "RPBE": 0.18}, {"member": "Si", "note": "Its own record lists a doubt. ", "r²SCAN+rVV10": 1.02, "HSE06-D3(BJ)": 0.95, "rev-vdW-DF2": 0.88, "RPBE": 0.87}], "agreement": {"margin": 0.03, "all methods but RPBE": {"on_each_member's_sign": {"agree": 2, "disagree": 0}, "on_each_pair's_order": {"agree": 1, "disagree": 0}}, "all methods": {"on_each_member's_sign": {"agree": 2, "disagree": 0}, "on_each_pair's_order": {"agree": 1, "disagree": 0}}, "HSE06-D3(BJ) against r²SCAN+rVV10": {"on_each_member's_sign": {"agree": 2, "disagree": 0}, "on_each_pair's_order": {"agree": 1, "disagree": 0}, "mean_difference": -0.005, "mean_absolute_difference_as_percent_of_the_mean_size": 10.4, "mean_absolute_difference_in_changes_between_members_as_percent_of_their_mean_size": 16.5}, "rev-vdW-DF2 against r²SCAN+rVV10": {"on_each_member's_sign": {"agree": 2, "disagree": 0}, "on_each_pair's_order": {"agree": 1, "disagree": 0}, "mean_difference": -0.105, "mean_absolute_difference_as_percent_of_the_mean_size": 16.8, "mean_absolute_difference_in_changes_between_members_as_percent_of_their_mean_size": 8.9}, "RPBE against r²SCAN+rVV10": {"on_each_member's_sign": {"agree": 2, "disagree": 0}, "on_each_pair's_order": {"agree": 1, "disagree": 0}, "mean_difference": -0.1, "mean_absolute_difference_as_percent_of_the_mean_size": 16.0, "mean_absolute_difference_in_changes_between_members_as_percent_of_their_mean_size": 12.7}}}, {"quantity": "the largest rise on the whole way from the reactants to the products, any desorption included, in eV", "methods_and_checks": ["Plane-wave PAW DFT on slabs in the DFT code, with no zero-point terms. A learned potential proposed the structures, r²SCAN+rVV10 converged them, and any other method is a single point on those. This sort of step hasn't been checked against measurements. Where 17 of our saddles' energies from the gas were set against experiments, mostly for small molecules on silicon and metals, r²SCAN+rVV10 was off by 0.38 eV on average (70% of their mean size), and too low in 16. On the same structures the error was 0.30 eV (55%) in rev-vdW-DF2, 0.28 eV (51%) in RPBE. RPBE has no dispersion term, so can put a state that dispersion binds, as it does a large adsorbed molecule, far too high. The methods' agreement is therefore also counted without it."], "members": [{"member": "Ge", "note": "The program warned of one of its states in HSE06-D3(BJ).", "r²SCAN+rVV10": 0.23, "HSE06-D3(BJ)": 0.29, "rev-vdW-DF2": 0.16, "RPBE": 0.18}, {"member": "Si", "note": "Its own record lists a doubt. ", "r²SCAN+rVV10": 1.02, "HSE06-D3(BJ)": 0.95, "rev-vdW-DF2": 0.88, "RPBE": 0.87}], "agreement": {"margin": 0.03, "all methods but RPBE": {"on_each_member's_sign": {"agree": 2, "disagree": 0}, "on_each_pair's_order": {"agree": 1, "disagree": 0}}, "all methods": {"on_each_member's_sign": {"agree": 2, "disagree": 0}, "on_each_pair's_order": {"agree": 1, "disagree": 0}}, "HSE06-D3(BJ) against r²SCAN+rVV10": {"on_each_member's_sign": {"agree": 2, "disagree": 0}, "on_each_pair's_order": {"agree": 1, "disagree": 0}, "mean_difference": -0.005, "mean_absolute_difference_as_percent_of_the_mean_size": 10.4, "mean_absolute_difference_in_changes_between_members_as_percent_of_their_mean_size": 16.5}, "rev-vdW-DF2 against r²SCAN+rVV10": {"on_each_member's_sign": {"agree": 2, "disagree": 0}, "on_each_pair's_order": {"agree": 1, "disagree": 0}, "mean_difference": -0.105, "mean_absolute_difference_as_percent_of_the_mean_size": 16.8, "mean_absolute_difference_in_changes_between_members_as_percent_of_their_mean_size": 8.9}, "RPBE against r²SCAN+rVV10": {"on_each_member's_sign": {"agree": 2, "disagree": 0}, "on_each_pair's_order": {"agree": 1, "disagree": 0}, "mean_difference": -0.1, "mean_absolute_difference_as_percent_of_the_mean_size": 16.0, "mean_absolute_difference_in_changes_between_members_as_percent_of_their_mean_size": 12.7}}}, {"quantity": "the reaction energy, in eV", "methods_and_checks": ["Plane-wave PAW DFT on slabs in the DFT code, with no zero-point terms. A learned potential proposed the structures, r²SCAN+rVV10 converged them, and any other method is a single point on those. This sort of step hasn't been checked against measurements. Where 17 of our saddles' energies from the gas were set against experiments, mostly for small molecules on silicon and metals, r²SCAN+rVV10 was off by 0.38 eV on average (70% of their mean size), and too low in 16. On the same structures the error was 0.30 eV (55%) in rev-vdW-DF2, 0.28 eV (51%) in RPBE. RPBE has no dispersion term, so can put a state that dispersion binds, as it does a large adsorbed molecule, far too high. The methods' agreement is therefore also counted without it."], "members": [{"member": "Ge", "r²SCAN+rVV10": -0.79, "HSE06-D3(BJ)": -0.83, "rev-vdW-DF2": -0.86, "RPBE": -0.97}, {"member": "Si", "note": "Its own record lists a doubt. ", "r²SCAN+rVV10": -0.66, "HSE06-D3(BJ)": -0.67, "rev-vdW-DF2": -0.64, "RPBE": -0.62}], "agreement": {"margin": 0.03, "all methods but RPBE": {"on_each_member's_sign": {"agree": 2, "disagree": 0}, "on_each_pair's_order": {"agree": 1, "disagree": 0}}, "all methods": {"on_each_member's_sign": {"agree": 2, "disagree": 0}, "on_each_pair's_order": {"agree": 1, "disagree": 0}}, "HSE06-D3(BJ) against r²SCAN+rVV10": {"on_each_member's_sign": {"agree": 2, "disagree": 0}, "on_each_pair's_order": {"agree": 1, "disagree": 0}, "mean_difference": -0.025, "mean_absolute_difference_as_percent_of_the_mean_size": 3.4, "mean_absolute_difference_in_changes_between_members_as_percent_of_their_mean_size": 23.1}, "rev-vdW-DF2 against r²SCAN+rVV10": {"on_each_member's_sign": {"agree": 2, "disagree": 0}, "on_each_pair's_order": {"agree": 1, "disagree": 0}, "mean_difference": -0.025, "mean_absolute_difference_as_percent_of_the_mean_size": 6.2, "mean_absolute_difference_in_changes_between_members_as_percent_of_their_mean_size": 69.2}, "RPBE against r²SCAN+rVV10": {"on_each_member's_sign": {"agree": 2, "disagree": 0}, "on_each_pair's_order": {"agree": 1, "disagree": 0}, "mean_difference": -0.07, "mean_absolute_difference_as_percent_of_the_mean_size": 15.2, "mean_absolute_difference_in_changes_between_members_as_percent_of_their_mean_size": 169.2}}}]}